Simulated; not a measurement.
{"formula": "ScNbSnC", "space_group": "P-6m2", "property": "optical response and colour of a metal", "method": {"name": "r²SCAN", "program": "dft", "known_error": "In our tests on 21 metals, its reflectance near 633 nm missed the measured one by 4 percentage points in the median, but by 19 to 28 in copper, TiN and AuAl₂, and in an earlier test by 38 in VN."}, "notes": ["The spectrum is that of independent particles, without local fields or spin–orbit coupling. The free electrons' damping isn't calculated, but taken as 0.1 eV. The transitions between bands are smeared by 0.1 eV, and their lifetimes, which would smooth peaks and dips, are left out.", "A reflectance is a flat surface's at normal incidence, and the colour is that of its mirror reflection in daylight. They and ε are means over polarisations. The film is free-standing and has that mean ε, and the sunlight is AM1.5G. The sphere is far smaller than the wavelength, and a value for a range is a mean over photon energy. The dip is the lowest clear local minimum from 390 to 750 nm, and its place is only rough.", "The lowest plasmon is taken as the first energy at which ε₁ rises through zero with an ε₂ under 2, or under 5 if that zero is sharp. The strongest peak of energy loss can lie far higher. Over 8 eV ε₁ often grazes zero, so the plasmon can be many eV wide, and another zero could have counted. Its energy hasn't been tested against measurement."], "caution": "The crystal's structure or ground state is in some doubt; see the notes after the results.", "values": {"unscreened_plasma_energy_of_free_electrons_eV": 3.66, "least_unscreened_plasma_energy_over_polarisations_eV": 1.47, "polarisation_of_plasmon_and_onset": "across c", "lowest_plasmon_eV": 16.07, "interband_onset_eV": null, "reflectance_percent": {"450 nm": 44, "550 nm": 52, "633 nm": 52, "650 nm": 53}, "permittivity_at_633_nm": {"ε1": 0.48, "ε2": 19}, "dip_in_reflectance": {"wavelength_nm": 430, "reflectance_percent": 42}, "interband_ε2": {"0.5 eV": 57, "0.75 eV": 40, "1 eV": 25, "1.25 eV": 26, "1.5 eV": 28, "2 eV": 19, "3 eV": 14, "5 eV": 11}, "colour_CIELAB": {"L*": 77, "a*": -2, "b*": 7, "C*": 7}, "sunlight_absorbed_by_an_opaque_piece_percent": 45, "daylight_through_a_10_nm_film_percent": 26, "width_of_hyperbolic_range_eV": 0.0, "absorption_of_a_small_sphere_in_water_um2_per_um3": {"400 to 700 nm": 15, "700 to 1350 nm": 4.9}, "mean_interband_ε2_from_800_to_2500_nm": 33}, "structure": {"cell": {"a": 3.264, "c": 14.402}, "sites": [["Sc", "2g", 0, 0, 0.3283], ["Nb", "2h", "1/3", "2/3", 0.1596], ["Sn", "1a", 0, 0, 0], ["Sn", "1d", "1/3", "2/3", 0.5], ["C", "2i", "2/3", "1/3", 0.2412]], "relaxed_in": "r²SCAN", "starting_structure": "a calculated one from the Open Quantum Materials Database"}, "ground_state": {"method": "r²SCAN", "program": "dft", "energy_above_hull_meV_per_atom": 28, "magnetic_order": "none"}, "notes_on_the_results": {"notes": ["The free electrons' plasma energy is 3.66 eV (4.4 across c and 1.5 along c). The plasmon is given for light polarised across c, where the crystal conducts best. That polarisation's ε₁ first rises through zero at 1.18 eV, but with an ε₂ of 28 that is too damped to count as a plasmon. The lowest zero that is sharp, or has little loss, is the plasmon at 16.07 eV.", "Up to 8 eV, the mean ε₂ of the transitions between bands has local peaks of 15 at 3.7 eV and 7.4 at 7.2 eV. For light polarised across c, the ε₂ of the transitions between bands is already over 1 at 0.3 eV, the lowest energy that is looked at, so no onset is given. A clear window, in which it stays under 1 just above the plasmon, is looked for only where the plasmon lies under 5 eV.", "At 633 nm, by axis, ε is −2.6 + 22i across c and 6.6 + 13i along c. Depending on the polarisation, it reflects 57% across c and 42% along c, a contrast of 16 points by the unrounded values.", "The absorption of a small sphere of it in water has no strong, clear peak between 0.5 and 5 eV, but rises to 46 μm² per μm³ by 5 eV. The sphere's plasmon needs ε₁ near −3.5 and a small ε₂.", "From 1.35 eV to 2.79 eV, ε₁ is negative for one polarisation and positive for another, and that is the widest of several such stretches. But to count as hyperbolic it has to be larger in size than ε₂ in both, and no such range is 0.05 eV wide. Within that stretch it comes nearest at 2.56 eV, where ε is −4.1 + 14i across c and 8.8 + 11i along c.", "The remaining notes are on the crystal's structure and ground state.", "Another structure of this formula, one from OQMD in space group P6_3mc, lies 11 meV per atom below the crystal."]}, "run_times": {"this_property": ["r²SCAN single point with independent-particle optics (8 atoms, 507 k-points, 104 bands, k·p interpolation between the k-points): 52 s on 4 vCPUs (AMD EPYC)."]}}